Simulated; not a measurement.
{"formula": "As2O5", "space_group": "P4_12_12", "property": "Seebeck coefficient against doping and temperature", "of": {"carriers": "holes"}, "method": {"name": "Boltzmann equation at a constant relaxation time, on r²SCAN's bands with spin–orbit coupling", "program": "The DFT code and BoltzTraP2 26.3.1", "known_error": "In our only tests with gaps over 1 eV in r²SCAN, on three oxides and TiCoSb, whose gaps reach 2.2 eV, it fell short of all 14 measured coefficients, typically by a third. Our checks add no k-points between the lines that a note describes, so a value can occasionally be off by several times what they show, above all where many bands cross near an edge, as in a supercell."}, "notes": ["Each mass is that of one parabolic band with as many holes and the same conductivity or Seebeck coefficient.", "The values without an axis are for grains of all orientations side by side.", "While one sign of carrier conducts, the coefficient depends on how the relaxation time changes with energy, and not on its length. The second set of values has scattering in proportion to the density of states, which in doped crystals missed measurements by more, nearly always falling short, and sometimes had the wrong sign.", "Doping only moves the Fermi level in the static crystal's bands, which is crude at 10²¹ per cm³. Phonon drag and polarons are left out, and whether the crystal can be so doped or so heated isn't calculated.", "The remaining notes are on the crystal's structure and ground state.", "A measured crystal that otherwise matches it is reported with a distortion to a lower symmetry, which the calculated one lacks.", "The gap in r²SCAN is typically 20 to 30% too narrow, by our tests."], "caution": "Some of these results are doubtful; see the notes after them.", "values": {"net_doping_per_cm3": [1e+18, 1e+19, 1e+20, 1e+21], "seebeck_coefficient_microvolt_per_K": {"300 K": [680, 482, 288, 119], "600 K": [764, 566, 368, 177], "900 K": [798, 600, 402, 204]}, "seebeck_coefficient_with_scattering_by_density_of_states_microvolt_per_K": {"300 K": [618, 420, 226, 70], "600 K": [726, 528, 332, 157], "900 K": [786, 587, 390, 204]}, "seebeck_coefficient_by_axis_microvolt_per_K": {"a": {"300 K": [661, 463, 268, 88], "600 K": [722, 524, 326, 126], "900 K": [747, 548, 349, 146]}, "c": {"300 K": [702, 504, 310, 144], "600 K": [794, 596, 398, 205], "900 K": [824, 626, 427, 228]}}, "conductivity_over_relaxation_time_1e18_per_ohm_m_s": {"300 K": [0.0056, 0.056, 0.55, 4.6], "600 K": [0.0043, 0.043, 0.42, 3.8], "900 K": [0.0036, 0.036, 0.35, 3.3]}, "conductivity_over_relaxation_time_by_axis_1e18_per_ohm_m_s": {"a": {"300 K": [0.0044, 0.044, 0.43, 3.1], "600 K": [0.0026, 0.026, 0.26, 2.1], "900 K": [0.0018, 0.018, 0.17, 1.4]}, "c": {"300 K": [0.0079, 0.079, 0.79, 7.6], "600 K": [0.0075, 0.075, 0.75, 7.3], "900 K": [0.0072, 0.072, 0.71, 7.0]}}, "fermi_level_below_the_valence_band_top_eV": {"300 K": [-0.14, -0.08, -0.02, 0.06], "600 K": [-0.34, -0.23, -0.1, 0.03], "900 K": [-0.57, -0.39, -0.21, -0.01]}, "conductivity_mass_in_electron_masses": {"300 K": [5.0, 5.0, 5.1, 6.1], "600 K": [6.6, 6.6, 6.7, 7.4], "900 K": [7.9, 7.9, 8.0, 8.5]}, "seebeck_mass_in_electron_masses": {"300 K": [4.3, 4.3, 4.3, 4.4], "600 K": [4.1, 4.1, 4.1, 3.9], "900 K": [3.5, 3.5, 3.5, 3.3]}, "highest_power_factor_over_relaxation_time_1e10_W_per_m_K2_s": {"300 K": 6.8, "600 K": 12, "900 K": 14}, "doping_at_that_power_factor_per_cm3": {"300 K": 6e+20, "600 K": 1e+21, "900 K": 1e+21}, "seebeck_coefficient_at_that_power_factor_microvolt_per_K": {"300 K": 151, "600 K": 177, "900 K": 204}, "gap_of_these_bands_eV": 2.44}, "structure": {"cell": {"a": 8.609, "c": 4.634}, "sites": [["As", "4a", 0.0978, 0.0978, 0], ["As", "4a", 0.7159, 0.7159, 0], ["O", "4a", 0.4444, 0.4444, 0], ["O", "8b", 0.0244, 0.7552, 0.6742], ["O", "8b", 0.1554, 0.264, 0.7692]], "relaxed_in": "r²SCAN", "starting_structure": "a measured one from the Crystallography Open Database"}, "ground_state": {"method": "r²SCAN", "program": "dft", "energy_above_hull_meV_per_atom": 0, "magnetic_order": "none"}, "notes_on_the_results": {"notes": ["The holes are so heavy that they may hop rather than move in bands, which the calculation assumes.", "The bands have a gap of 2.44 eV, against a gap of 2.44 eV without spin–orbit coupling.", "Within 0.3 eV of their top, the valence bands have maxima at Γ (one valley) and at M (one valley, 0.10 eV lower). Valleys with a barrier of under 15 meV between them count as one. Where two bands cross, the interpolation can make the crossing look like a valley.", "The sums count the calculated bands' states within 1.2 eV of the band edges, with BoltzTraP2's limit on the Fermi function's argument (fd._FD_XMAX) set to 60. For the second set, our script finds the mean squared velocity at each energy in bins of 0.005 meV, on up to eight randomly shifted k-meshes.", "BoltzTraP2 interpolated the bands from 197 k-points that symmetry leaves distinct, and misses further points near the edges by about 1 meV. The crystal's lattice planes lie up to 8.6 Å apart, so each k-point near a band edge was put on a line of 12 across the zone, at right angles to those planes. As a check, the sums were repeated with lines of half as many, with other random shifts. That changes the given tables of Seebeck coefficients and conductivities by 2% or less, with a coefficient's size taken as at least 86 μV/K and at most 500.", "The highest power factor is sought among the dopings of 10¹⁷ to 10²¹ per cm³ that give the coefficient the carriers' own sign, and leave the Fermi level within 0.5 eV of the gap. At 600 and 900 K it is still rising at one of those limits."]}, "run_times": {"this_property": ["r²SCAN+SOC single point with band energies, 3 runs (28 atoms, 24 k-points): from 46 s (bands at 19 k-points) to 80 s (bands at 40 k-points) on 16 vCPUs (Intel Xeon), summing to 3.1 min.", "r²SCAN+SOC single point with band energies (28 atoms, 24 k-points, bands at 147 k-points): 5.0 min on 16 vCPUs (Intel Xeon).", "BoltzTraP2, band interpolation and Boltzmann transport, 2 runs (28 atoms, 28 bands): 16 s (136 irreducible k-points) and 18 s (197 irreducible k-points) on 4 vCPUs (AMD EPYC).", "BoltzTraP2, band interpolation and search for valleys (28 atoms, 28 bands, 56 irreducible k-points): 2 s on 4 vCPUs (AMD EPYC).", "Together these used 2.2 vCPU-hours."]}}